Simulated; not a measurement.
{"series": "Decomposition of TiCl3(L) in the gas", "what_changes": "the ligand L", "about": "These values are gathered from the members' own records, and the series may have further members that aren't given here. A pair of members is compared in the methods that have both. The methods disagree on it if two put it in opposite orders, each by more than any stated margin, and it's otherwise too close to tell if one is within that margin. Signs are counted likewise. A percentage is null where the mean size is within the margin. Agreement between methods doesn't show that they're right.", "quantities": [{"quantity": "log10 of the forward rate per second of the first step of decomposition, or of a ceiling on it, at 300 °C", "methods_and_checks": ["Single points in Gaussian bases in the DFT code, on PBE0-D3(BJ) structures, for the single steps that a search with the learned potential OrbMol-v2 found likeliest. Saddles have transition-state theory's rates, and bonds that break without one a ceiling, from rejoining at every collision. The rates are for 10 Pa of the vapour in 100 Pa of N2, and are forward ones alone, so less is lost where the products rejoin. Surfaces, chains and routes of several steps aren't counted, and can be far faster. Against 5 measured rates of silanes' and aluminium alkyls' eliminations at high pressure, the rates were off by a mean factor of 18.1 in ωB97M-V, 19.8 in PBE0-D3(BJ) and 86.0 in r²SCAN-D4. As free-energy barriers, in ωB97M-V, 8 differences between them of over 0.2 eV (0.68 on average) were 29% off, and 100% had the right sign. So ωB97M-V missed our pass mark (tenfold, with differences under 50% off and 85% right in sign). No transition metal's rate was checked, nor the slowing at low pressure."], "members": [{"member": "Ti(CH3)Cl3", "note": "In ωB97M-V at 300 °C the fastest is Ti(CH3)Cl3 → TiCl3 + CH3, which has only a ceiling. It's for single molecules, with no oligomer counted.", "ωB97M-V": -1.9, "PBE0-D3(BJ)": -2.3, "r²SCAN-D4": -3.2, "ωB97M(2)": -3.1, "CCSD(T)": -3.2}, {"member": "TiCpCl3", "note": "In ωB97M-V at 300 °C the fastest is TiCpCl3 → TiCl3 + Cp, which has only a ceiling. It's for single molecules, with no oligomer counted. Its own record has doubts.", "ωB97M-V": -6.8, "PBE0-D3(BJ)": -7.9, "r²SCAN-D4": -9.1, "ωB97M(2)": -10.7, "CCSD(T)": -10.5}], "agreement": {"margin": 0.5, "all methods": {"on_each_member's_sign": {"agree": 2, "disagree": 0}, "on_each_pair's_order": {"agree": 1, "disagree": 0}}, "PBE0-D3(BJ) against ωB97M-V": {"on_each_member's_sign": {"agree": 2, "disagree": 0}, "on_each_pair's_order": {"agree": 1, "disagree": 0}, "mean_difference": -0.75, "mean_absolute_difference_as_percent_of_the_mean_size": 17.2, "mean_absolute_difference_in_changes_between_members_as_percent_of_their_mean_size": 14.3}, "r²SCAN-D4 against ωB97M-V": {"on_each_member's_sign": {"agree": 2, "disagree": 0}, "on_each_pair's_order": {"agree": 1, "disagree": 0}, "mean_difference": -1.8, "mean_absolute_difference_as_percent_of_the_mean_size": 41.4, "mean_absolute_difference_in_changes_between_members_as_percent_of_their_mean_size": 20.4}, "ωB97M(2) against ωB97M-V": {"on_each_member's_sign": {"agree": 2, "disagree": 0}, "on_each_pair's_order": {"agree": 1, "disagree": 0}, "mean_difference": -2.55, "mean_absolute_difference_as_percent_of_the_mean_size": 58.6, "mean_absolute_difference_in_changes_between_members_as_percent_of_their_mean_size": 55.1}, "CCSD(T) against ωB97M-V": {"on_each_member's_sign": {"agree": 2, "disagree": 0}, "on_each_pair's_order": {"agree": 1, "disagree": 0}, "mean_difference": -2.5, "mean_absolute_difference_as_percent_of_the_mean_size": 57.5, "mean_absolute_difference_in_changes_between_members_as_percent_of_their_mean_size": 49.0}}}]}